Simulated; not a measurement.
{"material": "Hf0.5Zr0.5O2 with Ca on 6.25% of the cation sites and compensating vacancies on 3.12% of the O sites, as a (111) film at +2% biaxial strain", "series": ["Hf0.5Zr0.5O2 with n Ca on cation sites and n anion vacancies, in a cell of 32 formula units, as a (111) film at +2% strain: the number n changes", "Hf0.5Zr0.5O2 with 2 X on cation sites and 2 anion vacancies, in a cell of 32 formula units, as a (111) film at +2% strain: the element X changes", "Hf0.5Zr0.5O2 with 2 Ca on cation sites and 2 anion vacancies, in a cell of 32 formula units, as a (111) film: the strain changes", "Fluorite oxides with 2 Ca on cation sites and 2 anion vacancies, in a cell of 32 formula units, as a (111) film at +2% strain: the host changes"], "method": "Plane-wave PAW DFT in our DFT code, with static nuclei, in a neutral periodic cell of 32 formula units, Hf15Zr15Ca2O62. Structures were searched with the learned potential PET-MAD, which also proposed the steps, and relaxed on r²SCAN+rVV10's forces at the k-point (¼, ¼, ¼). Values in r²SCAN, PBEsol and LDA are each relaxed again in that functional, on its own lattice, and HSE06's are single points on the r²SCAN+rVV10 structures. Energies, gaps and charges are taken on four k-points that include Γ, after a search for lower electronic states, which also tries spin in the main method, and in the others if the gap is narrow. A gap is between the last filled and the first empty level there, a defect's included. The smooth cutoff is centred at 570 eV, or 510 eV in HSE06. The film is a bulk cell with no surfaces, whose plane is held at this strain from the same composition's stress-free polar phase (positive is tensile). It can stretch and shear out of that plane. The polar phase's long axis is a, its polar and spacer layers alternate along b, and its polar axis is c. Space groups are those of the pure oxides. The starting state was tested for a plateau by relaxing its atoms further, towards 0.001 eV/Å, and then its cell if they moved, and any fall of over 0.5 meV per formula unit was kept. The reversed states and any minimum on a route weren't tested so. The cations are in one fixed quasi-random arrangement. Coordinations are Hoppe's effective ones, with their weighted bond lengths. The dopants' and vacancies' sites aren't searched again in the reversed state, so it can differ in energy. Uniform reversal is a climbing elastic band on which the rows of anions along c are held in step, as is the ions' net shift along a and b. The atoms are otherwise free. A barrier is its top over the starting state. That top wasn't tested for a second unstable direction, so a lower way may lie beside it. The polarisation is half the charge that a reversal moves along c, by Berry phases. Those phases, and the images' and the reversed state's energies, are at (¼, ¼, ¼). The steepest slope is the field along c at which the band's own path would run downhill throughout. Nothing is relaxed in a field, so it only estimates the intrinsic coercive field. Real films switch by nuclei and moving walls, at lower fields. The free path holds no atoms, and its barrier depends on the cell's size. It was searched with PET-MAD, on which its way between the saddles rests. The other methods have only the saddle that is highest in the main one.", "known_errors": ["The checks against measurements give mean differences, for r²SCAN+rVV10 unless another method is named. Our marks were set beforehand. A value's is in brackets, and changes between compositions or stresses have to be within 50% of their size, with 80% going the right way.", "The polarisation by the tetragonal route, against spontaneous ones inferred from Y-doped HfO2 films: 12% off on 3 values (mark 20%). This met our marks.", "That polarisation, against √3 times the remanent one of (111) HfO2 films with Ce, Y or Zr: 2.1 times as large on 5 values (mark 20%); the changes are 46% off; 2 of 2 go the right way. This missed our marks. A remanent value counts only the part of a film that is polar and switches.", "The steepest slope of a uniform reversal's energy against its polarisation, on the route where it's least, against the coercive fields along c of (111) HfO2 films with Ce, Y or Zr: 7.7 times as large on 5 values (mark 50%). This missed our marks. Films switch by nuclei and moving walls.", "Barriers have no measured values. Other dopants weren't checked, nor the effects of vacancies or strain.", "VASP's r²SCAN+rVV10 differs by 4% on 22 barriers (of 74 meV per formula unit on average).", "In undoped crystals, on 24 barriers (of 106 meV per formula unit on average), the differences from the RPA are 5% for r²SCAN+rVV10, 7% for r²SCAN, 5% for PBEsol, 9% for LDA and 12% for HSE06.", "The free path is searched twice, the second time harder, and the lower sound one is kept. ", "Our DFT code warns that the Berry phases' mesh is coarse, but 2×2×4 k-points changed 15 polarisations by 0.3% at most.", "Another quasi-random arrangement of the dopants changed 48 uniform barriers by 11% on average, and 37 meV per formula unit at most."], "doubts": ["Some of these results are doubtful; see the notes after them."], "starting_state": {"r²SCAN+rVV10": {"a_b_c_A": [5.288, 5.089, 5.134], "angles_deg": [91.4, 91.6, 91.5], "volume_per_cation_site_A3": 34.51, "by_element": {"Ca": {"coordination": 5.9, "bond_A": 2.327, "bader_charge_e": 1.59}, "Hf": {"coordination": 6.5, "bond_A": 2.133, "bader_charge_e": 2.73}, "Zr": {"coordination": 6.4, "bond_A": 2.146, "bader_charge_e": 2.68}, "O": {"coordination": 3.3, "bond_A": 2.145, "bader_charge_e": -1.36}}, "mean_anion_shifts_from_fluorite_A": {"tetragonal_along_a": 0.338, "polar_along_c": 0.239, "antipolar_along_c": 0.237}, "mean_stress_in_the_plane_GPa": 5.8}, "gap_eV": {"r²SCAN+rVV10": 4.01, "HSE06": 5.14}}, "uniform_reversal": {"by the tetragonal structure": {"motion": "The threefold oxygens go back through their fluorite sites, and the same layers end polar.", "no_band_to_a_reversed_state": "In r²SCAN+rVV10 the reversed state relaxed to a structure nearer to the tetragonal phase. It ended 0.31 Å rms from the pure tetragonal phase, with 1 atom over 0.7 Å from its sites, and 20% of the way to the monoclinic phase.", "r²SCAN+rVV10": {"tetragonal_minimum": "a distorted one, in which only 49% of the Hf and Zr that could have eight bonds keep them", "anions'_mean_travel_against_the_cations_A": 0.221, "effective_charge_of_an_anion_over_that_travel_e": -1.98, "images": {"charge_switched_uC_per_cm2": [0.0, 6.2, 13.3, 17.8, 22.4, 31.0, 39.4], "energy_meV_per_formula_unit": [0.0, 5.1, 7.3, 6.8, 6.1, 2.2, -3.9], "largest_force_left_eV_per_A": 0.04}}, "top": {"r²SCAN+rVV10": {"a_b_c_A": [5.246, 5.095, 5.136], "angles_deg": [91.4, 92.1, 91.9], "volume_per_cation_site_A3": 34.28, "by_element": {"Ca": {"coordination": 6.2, "bond_A": 2.351, "bader_charge_e": 1.59}, "Hf": {"coordination": 6.4, "bond_A": 2.123, "bader_charge_e": 2.72}, "Zr": {"coordination": 6.4, "bond_A": 2.144, "bader_charge_e": 2.69}, "O": {"coordination": 3.3, "bond_A": 2.14, "bader_charge_e": -1.36}}, "mean_anion_shifts_from_fluorite_A": {"tetragonal_along_a": 0.314, "polar_along_c": 0.162, "antipolar_along_c": 0.156}, "mean_stress_in_the_plane_GPa": 3.2}, "gap_eV": {"r²SCAN+rVV10": 4.2, "HSE06": 5.34}}}, "with the layers changing roles": {"motion": "The spacer layers turn polar as the polar ones turn into spacers. Halfway is the Pbcn structure, or the tetragonal one where the antipolar shift vanishes.", "barrier_meV_per_formula_unit": {"r²SCAN+rVV10": 35.4, "r²SCAN": 32.6, "PBEsol": 33.2, "HSE06": 33.1}, "polarisation_uC_per_cm2": {"r²SCAN+rVV10": 38.1, "r²SCAN": 36.4, "PBEsol": 38.0}, "steepest_slope_as_a_field_there_and_back_MV_per_cm": {"r²SCAN+rVV10": [5.8, 3.0], "r²SCAN": [5.5, 3.1], "PBEsol": [5.4, 2.5]}, "reversed_state's_energy_meV_per_formula_unit": {"r²SCAN+rVV10": 28.9, "r²SCAN": 25.6, "PBEsol": 28.0}, "antipolar_shift_near_halfway_A": {"r²SCAN+rVV10": 0.1, "r²SCAN": 0.11, "PBEsol": 0.09}, "r²SCAN+rVV10": {"polarisation_normal_to_the_film_uC_per_cm2": 21.5, "anions'_mean_travel_against_the_cations_A": 0.428, "effective_charge_of_an_anion_over_that_travel_e": -1.98, "images": {"charge_switched_uC_per_cm2": [0.0, 0.6, -0.8, 2.0, 6.1, 11.1, 17.5, 25.7, 35.7, 48.2, 61.2, 68.1, 76.2], "energy_meV_per_formula_unit": [0.0, 0.1, 0.2, 0.5, 4.4, 10.4, 14.4, 15.7, 17.8, 26.7, 35.3, 32.7, 28.9], "largest_force_left_eV_per_A": 0.04}}, "top": {"r²SCAN+rVV10": {"a_b_c_A": [5.262, 5.118, 5.105], "angles_deg": [91.5, 92.2, 91.4], "volume_per_cation_site_A3": 34.32, "by_element": {"Ca": {"coordination": 6.2, "bond_A": 2.32, "bader_charge_e": 1.58}, "Hf": {"coordination": 6.1, "bond_A": 2.113, "bader_charge_e": 2.72}, "Zr": {"coordination": 6.3, "bond_A": 2.14, "bader_charge_e": 2.69}, "O": {"coordination": 3.2, "bond_A": 2.134, "bader_charge_e": -1.36}}, "mean_anion_shifts_from_fluorite_A": {"tetragonal_along_a": 0.31, "polar_along_c": -0.098, "antipolar_along_c": 0.148}, "mean_stress_in_the_plane_GPa": 2.7}, "gap_eV": {"r²SCAN+rVV10": 4.23, "HSE06": 5.37}}}, "across the cation planes": {"motion": "The threefold oxygens go on through a plane of cations, by the Pbcm structure. That moves charge the opposite way to the other two routes.", "barrier_meV_per_formula_unit": {"r²SCAN+rVV10": 150.3, "r²SCAN": 156.9, "PBEsol": 147.4, "LDA": 151.7, "HSE06": 170.5}, "polarisation_uC_per_cm2": {"r²SCAN+rVV10": 67.3, "r²SCAN": 68.5, "PBEsol": 67.1, "LDA": 67.3}, "steepest_slope_as_a_field_there_and_back_MV_per_cm": {"r²SCAN+rVV10": [18.6, 17.7], "r²SCAN": [18.8, 18.3], "PBEsol": [18.6, 18.0], "LDA": [19.7, 18.9]}, "reversed_state's_energy_meV_per_formula_unit": {"r²SCAN+rVV10": 0.2, "r²SCAN": -0.7, "PBEsol": -0.9, "LDA": 0.2}, "r²SCAN+rVV10": {"polarisation_normal_to_the_film_uC_per_cm2": 38.1, "anions'_mean_travel_against_the_cations_A": 0.753, "effective_charge_of_an_anion_over_that_travel_e": -1.99, "images": {"charge_switched_uC_per_cm2": [0.0, 7.1, 17.7, 30.6, 46.2, 64.6, 82.5, 99.8, 114.5, 126.4, 134.6], "energy_meV_per_formula_unit": [0.0, 6.8, 38.6, 89.8, 133.3, 150.0, 138.3, 101.2, 48.5, 10.3, 0.2], "largest_force_left_eV_per_A": 0.03}}, "top": {"r²SCAN+rVV10": {"a_b_c_A": [5.338, 5.024, 5.092], "angles_deg": [92.7, 91.5, 91.6], "volume_per_cation_site_A3": 34.07, "by_element": {"Ca": {"coordination": 5.2, "bond_A": 2.305, "bader_charge_e": 1.59}, "Hf": {"coordination": 6.1, "bond_A": 2.12, "bader_charge_e": 2.71}, "Zr": {"coordination": 6.0, "bond_A": 2.132, "bader_charge_e": 2.67}, "O": {"coordination": 3.1, "bond_A": 2.122, "bader_charge_e": -1.35}}, "mean_anion_shifts_from_fluorite_A": {"tetragonal_along_a": 0.335, "polar_along_c": 0.596, "antipolar_along_c": 0.591}, "mean_stress_in_the_plane_GPa": 5.9}, "gap_eV": {"r²SCAN+rVV10": 3.84, "HSE06": 4.93}}}}, "easiest_uniform_route": {"r²SCAN+rVV10": "with the layers changing roles", "r²SCAN": "with the layers changing roles", "PBEsol": "with the layers changing roles", "HSE06": "with the layers changing roles"}, "lowest_free_path_found": {"search": "PET-MAD relaxed 8 paths, towards 2 reversed states. The one that was kept, by its r²SCAN+rVV10 top, began as the route across the cation planes, taken by single rows of oxygen. It has 10 high summits in PET-MAD, of which r²SCAN+rVV10 refined 1.", "barrier_meV_per_formula_unit": {"r²SCAN+rVV10": 28.0, "PBEsol": 24.7, "LDA": 26.5, "HSE06": 32.8}, "PET-MAD": {"deepest_well_on_the_way_under_both_polar_states_meV_per_formula_unit": 5}, "r²SCAN+rVV10": {"barrier_eV_per_cell": 0.9, "barrier_over_the_lowest_uniform_one": 0.79, "rows_of_oxygen_at_the_top": {"under a fifth of the way": 4, "on their way": 4, "over four fifths of the way": 0}}, "top": {"r²SCAN+rVV10": {"a_b_c_A": [5.331, 5.04, 5.116], "angles_deg": [92.2, 91.3, 91.5], "volume_per_cation_site_A3": 34.32, "by_element": {"Ca": {"coordination": 5.9, "bond_A": 2.316, "bader_charge_e": 1.59}, "Hf": {"coordination": 6.5, "bond_A": 2.129, "bader_charge_e": 2.72}, "Zr": {"coordination": 6.4, "bond_A": 2.145, "bader_charge_e": 2.68}, "O": {"coordination": 3.3, "bond_A": 2.139, "bader_charge_e": -1.36}}, "mean_anion_shifts_from_fluorite_A": {"tetragonal_along_a": 0.325, "polar_along_c": 0.506, "antipolar_along_c": 0.504}, "mean_stress_in_the_plane_GPa": 4.4}, "gap_eV": {"r²SCAN+rVV10": 3.98, "HSE06": 5.1}}}, "changes": {"from": "Hf0.5Zr0.5O2 with Ca on 6.25% of the cation sites and compensating vacancies on 3.12% of the O sites, as a (111) film at 0% biaxial strain", "the barrier to uniform reversal with the layers changing roles, in meV per formula unit": {"r²SCAN+rVV10": -20.4, "r²SCAN": -22.2, "PBEsol": -20.7, "HSE06": -20.4, "methods_agree_on_the_sign": "yes among these, but there is no value in LDA"}, "the barrier to uniform reversal across the cation planes, in meV per formula unit": {"r²SCAN+rVV10": 5.9, "r²SCAN": 4.0, "PBEsol": 3.1, "LDA": 6.2, "HSE06": 2.8, "methods_agree_on_the_sign": "yes"}, "the barrier on the lowest free path found, in meV per formula unit": {"r²SCAN+rVV10": -0.2, "PBEsol": -5.0, "LDA": -1.7, "HSE06": -5.5, "methods_agree_on_the_sign": "too close to tell among these, but there is no value in r²SCAN"}, "the polarisation that reverses across the cation planes, in μC/cm²": {"r²SCAN+rVV10": 3.1, "r²SCAN": 3.5, "PBEsol": 3.2, "LDA": 3.0, "methods_agree_on_the_sign": "yes"}}, "r²SCAN+rVV10_structure_at_the_top_with_the_layers_changing_roles": {"cell_A": [[10.522, -0.06, -0.204], [-0.202, 10.232, -0.204], [-0.202, -0.06, 10.207]], "fractional_positions": {"Ca": "0.0058 0.9920 0.0209; 0.2439 0.4970 0.2701", "Hf": "0.0178 0.0090 0.5163; 0.9914 0.2592 0.7764; 0.0215 0.4913 0.5177; 0.9892 0.7582 0.2793; 0.2636 0.2575 0.5198; 0.2572 0.7493 0.5133; 0.4974 0.2495 0.2840; 0.4898 0.2682 0.7860; 0.5074 0.5194 0.0160; 0.5077 0.5022 0.5269; 0.4930 0.7599 0.2844; 0.7345 0.0000 0.7613; 0.7630 0.2375 0.0109; 0.7636 0.2534 0.5200; 0.7496 0.7462 0.0249", "Zr": "0.9869 0.2568 0.2717; 0.0108 0.4978 0.0283; 0.0063 0.7333 0.7486; 0.2375 0.9926 0.2742; 0.2362 0.9858 0.7696; 0.2379 0.2250 0.9998; 0.2368 0.4934 0.7836; 0.2587 0.7593 0.0295; 0.5057 0.0125 0.0283; 0.5042 0.0094 0.5229; 0.4901 0.7613 0.7722; 0.7436 0.9965 0.2690; 0.7335 0.4940 0.2746; 0.7438 0.4985 0.7761; 0.7552 0.7479 0.5185", "O": "0.1650 0.1042 0.1271; 0.0872 0.1123 0.3675; 0.1791 0.1075 0.6150; 0.1060 0.1199 0.8687; 0.0985 0.3569 0.1423; 0.1383 0.3637 0.4082; 0.1037 0.3672 0.6521; 0.1377 0.3634 0.8980; 0.1703 0.5996 0.0932; 0.0895 0.6243 0.3856; 0.1612 0.6222 0.6353; 0.0734 0.5868 0.8573; 0.1162 0.8459 0.1551; 0.1438 0.8741 0.4018; 0.0969 0.8737 0.6404; 0.1377 0.8523 0.8868; 0.4075 0.1695 0.1170; 0.3438 0.1403 0.3757; 0.4276 0.1567 0.6232; 0.3502 0.1320 0.8670; 0.3984 0.3793 0.3990; 0.3527 0.3897 0.6546; 0.3836 0.3830 0.9179; 0.4143 0.6494 0.1266; 0.3495 0.6525 0.3785; 0.4147 0.6438 0.6234; 0.3441 0.6389 0.8765; 0.3601 0.9012 0.1468; 0.3931 0.8895 0.3979; 0.3496 0.8830 0.6471; 0.3977 0.8853 0.8989; 0.6522 0.1293 0.1352; 0.5924 0.1080 0.3753; 0.6706 0.1155 0.6192; 0.6005 0.1304 0.8803; 0.5520 0.3996 0.1666; 0.6459 0.3650 0.4026; 0.6004 0.3776 0.6576; 0.6402 0.3833 0.9086; 0.6617 0.6154 0.1287; 0.5911 0.6168 0.3857; 0.6642 0.6153 0.6315; 0.5981 0.6310 0.8816; 0.5994 0.8767 0.1475; 0.6465 0.8692 0.3967; 0.5956 0.8781 0.6488; 0.6631 0.8849 0.9040; 0.8971 0.1428 0.1288; 0.8396 0.1426 0.3774; 0.9218 0.1410 0.6217; 0.8525 0.1228 0.8724; 0.8314 0.3810 0.1462; 0.8913 0.3906 0.3971; 0.8526 0.3797 0.6542; 0.8870 0.3769 0.8993; 0.9157 0.6377 0.1268; 0.8314 0.6487 0.3652; 0.9092 0.6285 0.6081; 0.8442 0.6658 0.8724; 0.8506 0.8773 0.1435; 0.8937 0.8881 0.4029; 0.8503 0.8687 0.6785"}}, "notes_on_the_results": {"doubts": ["In LDA, the reversed state of the route with the layers changing roles relaxed to a structure nearer to the tetragonal phase. It ended 0.26 Å rms from the pure tetragonal phase, with 1 atom over 0.7 Å from its sites, and 17% of the way to the antipolar phase.", "In r²SCAN no saddle was found near the free path's top, so it has no value there."]}, "run_times": ["tighter r²SCAN+rVV10 relaxations of the phases in our DFT code, 6 runs (94 atoms): 52 to 196 s each on 8 vCPUs (AMD EPYC 9755, Intel Xeon).", "one route's r²SCAN+rVV10 relaxations and elastic bands in our DFT code, with starts and steps from PET-MAD, 3 runs (94 atoms): 805 to 880 s each on 8 vCPUs (AMD EPYC 9755).", "a search for paths with PET-MAD, and its r²SCAN+rVV10 saddles in our DFT code, 2 runs (94 atoms): 881 to 1,324 s each on 16 vCPUs (AMD EPYC 9755).", "r²SCAN+rVV10 single points in our DFT code, with a search for lower electronic states and Bader charges (94 atoms): 2,265 s on 8 vCPUs (AMD EPYC 9755).", "the phases, bands and saddle relaxed again in r²SCAN, in our DFT code, with steps from PET-MAD (94 atoms): 1,476 s on 8 vCPUs (AMD EPYC 9755).", "tighter r²SCAN relaxations of the phases in our DFT code (94 atoms): 379 s on 8 vCPUs (AMD EPYC 9755).", "r²SCAN single points in our DFT code, with a search for lower electronic states (94 atoms): 639 s on 8 vCPUs (AMD EPYC 9755).", "the phases, bands and saddle relaxed again in PBEsol, in our DFT code, with steps from PET-MAD (94 atoms): 1,113 s on 8 vCPUs (AMD EPYC 9755).", "tighter PBEsol relaxations of the phases in our DFT code (94 atoms): 290 s on 8 vCPUs (AMD EPYC 9755).", "PBEsol single points in our DFT code, with a search for lower electronic states (94 atoms): 191 s on 8 vCPUs (AMD EPYC 9755).", "the phases, bands and saddle relaxed again in LDA, in our DFT code, with steps from PET-MAD (94 atoms): 804 s on 8 vCPUs (AMD EPYC 9755).", "tighter LDA relaxations of the phases in our DFT code (94 atoms): 204 s on 8 vCPUs (AMD EPYC 9755).", "LDA single points in our DFT code, with a search for lower electronic states (94 atoms): 155 s on 8 vCPUs (AMD EPYC 9755).", "HSE06 single points in our DFT code, with a search for lower electronic states (94 atoms): 75 s on one H100.", "r²SCAN+rVV10 single points in our DFT code, with a search for lower electronic states and Berry phases (94 atoms): 1,700 s on 8 vCPUs (AMD EPYC 9755).", "r²SCAN single points in our DFT code, with a search for lower electronic states and Berry phases (94 atoms): 1,493 s on 8 vCPUs (AMD EPYC 9755).", "PBEsol single points in our DFT code, with a search for lower electronic states and Berry phases (94 atoms): 420 s on 8 vCPUs (AMD EPYC 9755).", "LDA single points in our DFT code, with a search for lower electronic states and Berry phases (94 atoms): 223 s on 8 vCPUs (AMD EPYC 9755)."]}